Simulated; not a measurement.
{"formula": "LiBa5GaN3F5", "space_group": "Pnma", "property": "Bader charges", "method": {"name": "r²SCAN, with Bader's analysis of the density", "program": "our DFT code", "known_error": "In our tests on over 100 crystals, our DFT code's and VASP's mean charges of an element differed by 0.01 e in the median, and by about 0.3 e at most, in perchlorates, where our DFT code's match a calculation with all the electrons."}, "notes": ["Sites are numbered by element in the order of the structure's list, and are given only where an element's atoms differ by 0.05 e or more.", "A Bader charge is not an oxidation state: in a salt it's usually smaller, and in an alloy it also counts how the atoms share the space.", "Our own script averages the atoms' charges, and gives any maximum of the density on a bond between two like atoms of a non-metal or metalloid to those atoms.", "The remaining notes are on the crystal's structure and ground state.", "The gap in r²SCAN is typically 20 to 30% too narrow, by our tests."], "structure": {"cell": {"a": 15.386, "b": 5.701, "c": 12.192}, "sites": [["Li", "4c", 0.0486, 0.25, 0.0955], ["Ba", "4c", 0.0106, 0.25, 0.3779], ["Ba", "4c", 0.0637, 0.25, 0.8176], ["Ba", "4c", 0.245, 0.25, 0.2217], ["Ba", "4c", 0.3354, 0.25, 0.8672], ["Ba", "4c", 0.3443, 0.25, 0.5301], ["Ga", "4c", 0.1414, 0.25, 0.5758], ["N", "4c", 0.0205, 0.25, 0.6013], ["N", "4c", 0.1853, 0.25, 0.4282], ["N", "4c", 0.2185, 0.25, 0.6978], ["F", "4a", 0, 0, 0], ["F", "4c", 0.1735, 0.25, 0.0095], ["F", "4c", 0.4065, 0.25, 0.3141], ["F", "8d", 0.089, 0.0127, 0.1993]], "relaxed_in": "r²SCAN", "starting_structure": "a calculated one from the Materials Project"}, "values": {"mean_charges_e": {"Li": 0.91, "Ba": 1.51, "Ga": 1.15, "N": -1.74, "F": -0.88}, "charges_of_unlike_sites_e": {"Ba1": 1.43, "Ba2": 1.56, "Ba3": 1.5, "Ba4": 1.48, "Ba5": 1.57}, "mean_basin_volumes_Å3": {"Li": 3.0, "Ba": 24.4, "Ga": 15.7, "N": 18.6, "F": 14.2}}, "ground_state": {"method": "r²SCAN", "program": "our DFT code", "energy_above_hull_meV_per_atom": 0, "magnetic_order": "none"}, "run_times": {"this_property": ["Our DFT code, r²SCAN single point with Bader charges (60 atoms, 40 k-points): 55 s on 16 vCPUs (Intel Xeon)."]}}